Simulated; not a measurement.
{"formula": "BaFe2Nb4O14", "space_group": "P-1", "property": "refractive index and optical absorption", "method": {"name": "r²SCAN+U by independent particles, moved to HSE06's gap, without excitons, local fields, phonons or spin–orbit coupling", "program": "dft", "known_error": "We have no test on magnets, and in our tests on 54 other crystals with direct gaps over 1.2 eV, it missed the refractive index measured below the gap by 3% on average."}, "notes": ["In a magnet one shift for all transitions is crude, and those within an ion's own shell, which colour many such crystals, are missing.", "The onsets share the error of HSE06's gap. In our tests on 44 magnetic insulators of 3d metals, HSE06 missed the measured gap, mostly an edge of absorption, by 0.7 eV on average, and was usually too wide.", "The remaining notes are on the crystal's structure and ground state.", "In our tests on oxides, the gap in r²SCAN with a U missed measured ones by 0.5 eV on average, and was about as often too wide as too narrow.", "r²SCAN+U can choose the wrong magnetic order, or give one to a crystal that really has none."], "structure": {"cell": {"a": 6.525, "b": 6.722, "c": 8.925, "alpha": 109.93, "beta": 99.2, "gamma": 98.13}, "sites": [["Ba", "1a", 0, 0, 0], ["Fe", "2i", 0.299, 0.6296, 0.7832], ["Nb", "2i", 0.2975, 0.5001, 0.3573], ["Nb", "2i", 0.4664, 0.1621, 0.7992], ["O", "2i", 0.0135, 0.426, 0.2684], ["O", "2i", 0.281, 0.9028, 0.7413], ["O", "2i", 0.3089, 0.367, 0.8428], ["O", "2i", 0.3316, 0.4614, 0.5575], ["O", "2i", 0.3266, 0.7986, 0.0197], ["O", "2i", 0.3701, 0.2891, 0.1903], ["O", "2i", 0.3814, 0.786, 0.3554]], "relaxed_in": "r²SCAN+U (U = 2.5 eV on Fe)", "starting_structure": "a calculated one from the Materials Project"}, "values": {"refractive_index_at_long_wavelengths": 1.91, "electronic_permittivity": 3.64, "refractive_index_at_589_nm": 1.96, "refractive_index_at_589_nm_by_polarisation": {"at 32° from c": 1.92, "at 26° from b": 1.96, "at 32° from a": 1.99}, "birefringence_at_long_wavelengths": 0.058, "birefringence_at_589_nm": 0.065, "abbe_number": 25, "onset_of_direct_absorption_at_1_per_μm_eV": 4.04, "onset_above_band_gap_eV": 0.04, "onset_of_direct_absorption_at_10_per_μm_eV": 4.26, "direct_absorption_at_589_nm_per_μm": 0, "efficiency_of_an_ideal_solar_cell_0.5_μm_thick_by_direct_absorption_percent": 0.0}, "ground_state": {"method": "r²SCAN+U", "program": "dft", "energy_above_hull_meV_per_atom": 147, "magnetic_order": "antiferromagnetic"}, "notes_on_the_results": {"notes": ["Every transition is moved up by 1.03 eV, which makes the least direct gap 4.02 eV, as in HSE06. That is also its band gap, to within 0.02 eV.", "The transition across r²SCAN+U's least direct gap is forbidden or nearly so: its Kane energy 2|p|²/m is under 0.01 eV. The first transition at that point whose mean Kane energy is 1 eV or more lies 2.28 eV higher.", "The polarisations' onsets lie close together: their spread, from where one reaches 1 per μm to where all do, is 0.05 eV.", "Up to 11 eV, the mean ε₂, smoothed by 0.1 eV, has peaks of 3.9 at 6.8 eV and 4.3 at 8.6 eV."]}, "run_times": {"this_property": ["HSE06 single point with band energies (42 atoms, 12 k-points, bands at 8 k-points, spin-polarised): 77 s on 32 vCPUs (AMD EPYC).", "r²SCAN+U single point with independent-particle optics (42 atoms, 72 k-points, 391 bands, k·p interpolation between the k-points, spin-polarised): 5.8 min on 16 vCPUs (AMD EPYC).", "r²SCAN+U single point with independent-particle optics (42 atoms, 72 k-points, 1 k-point for the optics, 141 empty bands, spin-polarised): 2.3 min on 16 vCPUs (AMD EPYC).", "Together these used 2.8 vCPU-hours."]}}